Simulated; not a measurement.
{"formula": "Ca2PtIn", "space_group": "P4/mmm", "property": "orbital make-up of the electronic states", "method": {"name": "r²SCAN, with Löwdin's projections of the states", "program": "our DFT code", "known_error": "In our tests on 61 crystals, our DFT code and VASP agreed within 0.05 eV on a centre and 1 point on a share nine times in ten, but another choice of orbitals often changes a share by 10 to 60% of itself, and typically moves a centre by 0.1 eV, or by 0.3 for an early metal's d and 0.7 for a metal's p."}, "notes": ["Our DFT code projects the states on free atoms' orbitals, made orthogonal by Löwdin's method, and our own script averages over energy, so counts and shares are approximate.", "A shell's centre is the mean energy of the middle 80% of its filled states, over all its element's atoms, and its marks are the means around their 10% and 90% points. Its count includes its share of the bonds, so a formally empty shell has one too.", "Energies are from the Fermi level, and states are counted down to −12 eV, or −17 for In 5s and In 5p. A shell may have gaps between its marks, so its centre is a mean and needn't be a level. Weight in a distant band can pull a mark far out, and the centre too.", "Densities of states are of both spins, and are converged to about 5%, except beside narrow peaks and in dips. Those at the Fermi level are averaged over about 0.1 eV, so beside a steep edge they take in its tail.", "The rest of the states lies in shells that aren't named, such as most elements' outer s, or in no orbital, as between the atoms. Most metals' empty p shells aren't projected on, so their neighbours' counts and shares take in part of that weight.", "The empty d shell of Ca is projected on for the shares, and not for the counts.", "The d shell of Ca is wide enough to take in part of the neighbours' states, so its weight at the Fermi level can be too high.", "These states are calculated without spin–orbit coupling, which would split In 5p and Pt 5d."], "structure": {"cell": {"a": 3.527, "c": 7.864}, "sites": [["Ca", "2g", 0, 0, 0.2133], ["Pt", "1c", 0.5, 0.5, 0], ["In", "1d", 0.5, 0.5, 0.5]], "relaxed_in": "r²SCAN", "starting_structure": "a calculated one from the Alexandria database"}, "values": {"filled_shells": {"Pt 5d": {"electrons_per_atom": 9.5, "centre_eV": -2.82, "lower_mark_eV": -3.5, "upper_mark_eV": -2.0}, "In 5s": {"electrons_per_atom": 1.5, "centre_eV": -5.17, "lower_mark_eV": -6.9, "upper_mark_eV": -2.3}, "In 5p": {"electrons_per_atom": 2.6, "centre_eV": -1.6, "lower_mark_eV": -4.8, "upper_mark_eV": -0.3}}, "states_at_the_fermi_level_per_eV_per_atom": 0.46, "mean_states_per_eV_per_atom_in_ranges_from_the_fermi_level": {"−1.5 to 0 eV": 0.5, "−0.3 to 0 eV": 0.44, "0 to 0.3 eV": 0.49, "0 to 1.5 eV": 0.44}, "shares_at_the_fermi_level_percent": {"In 5p": 37, "Ca 3d": 32, "Pt 5d": 8, "In 5s": 3, "the rest": 20}, "states_at_the_fermi_level_per_eV_per_atom_of_its_element": {"Ca 3d": 0.29, "Pt 5d": 0.15, "In 5s": 0.048, "In 5p": 0.69}}, "ground_state": {"method": "r²SCAN", "program": "our DFT code", "energy_above_hull_meV_per_atom": 81, "magnetic_order": "none"}, "notes_on_the_results": {"notes": ["Within 1.5 eV of the Fermi level the density of states, per eV and atom and averaged over about 0.1 eV, is highest (0.70) at −1.05 eV. It stays above half of that from −1.58 to −0.83 eV, which reaches beyond those 1.5 eV. Within 1.5 eV of the Fermi level it is lowest (0.34) at −0.80 eV."]}, "run_times": {"this_property": ["Our DFT code, r²SCAN single point with density of states, 2 runs (4 atoms, 500 k-points, 3,249-point k-mesh for the density of states): 22 to 23 s each on 4 vCPUs (AMD EPYC).", "Of these, the runs added for the analysis of the shells (methods run: r²SCAN) used 88 vCPU-seconds.", "Of these, the runs added for the analysis of the Fermi level (methods run: r²SCAN) used 92 vCPU-seconds.", "A calculation may also rest on runs that weren't added for it."]}}